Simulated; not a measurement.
{"formula": "C14H16N2S4", "space_group": "C2/c", "property": "Bader charges", "method": {"name": "r²SCAN+rVV10, with Bader's analysis of the density", "program": "our DFT code", "known_error": "In our tests on over 100 crystals, our DFT code's and VASP's mean charges of an element differed by 0.01 e in the median, and by about 0.3 e at most, in perchlorates, where our DFT code's match a calculation with all the electrons."}, "notes": ["Sites are numbered by element in the order of the structure's list, and are given only where an element's atoms differ by 0.05 e or more.", "A Bader charge is not an oxidation state: in a salt it's usually smaller, and in an alloy it also counts how the atoms share the space.", "Our own script averages the atoms' charges, and gives any maximum of the density on a bond between two like atoms of a non-metal or metalloid to those atoms.", "The remaining notes are on the crystal's structure and ground state.", "In a crystal of molecules, the gap in r²SCAN+rVV10 was typically 35 to 45% narrower than by G₀W₀ in our tests."], "structure": {"cell": {"a": 23.525, "b": 7.171, "c": 8.716, "beta": 94.15}, "sites": [["C", "4e", 0, 0.0552, 0.25], ["C", "4e", 0, 0.6675, 0.25], ["C", "8f", 0.0384, 0.2354, 0.8486], ["C", "8f", 0.039, 0.041, 0.8487], ["C", "8f", 0.0809, 0.0622, 0.4549], ["C", "8f", 0.1326, 0.4912, 0.6412], ["C", "8f", 0.1551, 0.2432, 0.2713], ["C", "8f", 0.1865, 0.4535, 0.064], ["H", "4e", 0, 0.2063, 0.25], ["H", "4e", 0, 0.5164, 0.25], ["H", "8f", 0.0684, 0.3106, 0.9263], ["H", "8f", 0.0693, 0.2082, 0.4651], ["H", "8f", 0.0843, -0.0009, 0.5691], ["H", "8f", 0.0986, 0.4542, 0.5548], ["H", "8f", 0.1404, 0.3681, 0.7147], ["H", "8f", 0.177, 0.3841, 0.9537], ["H", "8f", 0.2148, 0.4291, 0.5466], ["N", "8f", 0.114, 0.6453, 0.7355], ["S", "8f", 0.1538, 0.0537, 0.396], ["S", "8f", 0.222, 0.2859, 0.1953]], "relaxed_in": "r²SCAN+rVV10", "starting_structure": "a measured one from the Crystallography Open Database"}, "values": {"mean_charges_e": {"C": 0.08, "H": 0.06, "N": -1.23, "S": 0.1}, "charges_of_unlike_sites_e": {"C1": -0.04, "C2": -0.04, "C3": -0.05, "C4": -0.01, "C5": -0.09, "C6": 0.36, "C7": 0.48, "C8": -0.1, "S1": 0.13, "S2": 0.06}, "mean_basin_volumes_Å3": {"C": 9.2, "H": 6.1, "N": 15.6, "S": 26.3}}, "ground_state": {"method": "r²SCAN+rVV10", "program": "our DFT code", "energy_above_hull_meV_per_atom": 184, "magnetic_order": "none"}, "notes_on_the_results": {"notes": ["The remaining notes are on the crystal's structure and ground state.", "Its volume ends 8% smaller than in the measured structure from which it began. The calculation leaves out thermal and zero-point expansion."]}, "run_times": {"this_property": ["Our DFT code, r²SCAN+rVV10 single point with Bader charges (72 atoms, 64 k-points): 33 s on 16 vCPUs (AMD EPYC)."]}}